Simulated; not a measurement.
{"formula": "C7H16NPSi", "space_group": "P2_1/m", "property": "lattice thermal conductivity", "of": {"temperature_K": 300}, "method": {"name": "the phonons' Boltzmann equation by relaxation times, with three-phonon and isotope scattering, and wave-like tunnelling between branches, on forces from r²SCAN+rVV10", "program": "The DFT code and phono3py 4.13, with our own scripts for the force constants", "known_error": "In our tests near 300 K, some in PBEsol, crystals that were too anharmonic for this method or had imaginary modes came out at 0.3 to 4 times the measured value."}, "notes": ["Hydrogen's zero-point motion is large, and its effect on the force constants is left out. An element's sites are numbered in the order in which the structure lists them.", "Wavevectors q are in the reciprocal axes of the conventional cell.", "The remaining notes are on the crystal's structure and ground state.", "In a crystal of molecules, the gap in r²SCAN+rVV10 was typically 35 to 45% narrower than by G₀W₀ in our tests."], "caution": "Some of these results are doubtful; see the notes after them.", "structure": {"cell": {"a": 7.105, "b": 9.715, "c": 7.958, "beta": 112.09}, "sites": [["N", "2e", 0.051, 0.25, 0.0957], ["H", "2e", 0.3664, 0.25, 0.1992], ["H", "2e", 0.796, 0.25, 0.4496], ["H", "4f", 0.1246, -0.0011, 0.3714], ["H", "4f", 0.1387, 0.1165, 0.8321], ["H", "4f", 0.2285, 0.0904, 0.5787], ["H", "4f", 0.2837, 0.6588, 0.7582], ["H", "4f", 0.2549, 0.0277, 0.0406], ["H", "4f", 0.3561, 0.0881, 0.4276], ["H", "4f", 0.4064, 0.1192, 0.9438], ["Si", "2e", 0.0642, 0.25, 0.3244], ["C", "2e", 0.2466, 0.25, 0.0638], ["C", "2e", 0.7982, 0.25, 0.3128], ["C", "2e", 0.8814, 0.25, 0.9538], ["C", "4f", 0.2056, 0.0923, 0.435], ["C", "4f", 0.263, 0.1198, 0.9648], ["P", "2e", 0.6801, 0.25, 0.7804]], "relaxed_in": "r²SCAN+rVV10", "starting_structure": "a measured one from the Crystallography Open Database"}, "values": {"conductivity_W_per_m_K": null}, "ground_state": {"method": "r²SCAN+rVV10", "program": "dft", "energy_above_hull_meV_per_atom": 166, "magnetic_order": "none"}, "notes_on_the_results": {"notes": ["The conductivity isn't settled, since the fitted force constants give imaginary phonons, among them one of 25i cm⁻¹ at q = (1/2, 0, 1/2) (in the Brillouin zone of P2_1/m), with 52% of its kinetic energy on C (36% on C5 and 11% on C4), 30% on H (11% on H7) and 14% on P, so the crystal may be unstable at 0 K in this method, though the error from the fit or the k-points can be as large in a soft mode.", "With the imaginary modes simply left out, phono3py gives 3.3 W/(m K) at 300 K, as a mean over directions, with principal values from 2.5 to 4.4. That is by relaxation times and tunnelling, and without four-phonon scattering. It may be far off, and counts as no value. In our test in DFT, five real crystals with modes of up to 110i cm⁻¹ came out at 0.3 to 1.9 times their measured conductivities.", "Its harmonic spectrum, by frozen waves, leaves it unsettled whether any mode is imaginary. The lowest came out at 25i cm⁻¹ at q = (1/4, 0, −1/2).", "The remaining notes are on the crystal's structure and ground state.", "Its volume ends 7% smaller than in the measured structure from which it began. The calculation leaves out thermal and zero-point expansion."]}, "run_times": {"this_property": ["Drawing of randomly displaced supercells: 10 s on 4 vCPUs (AMD EPYC).", "r²SCAN+rVV10 single point, 74 runs: from 8 s (156 atoms, 1 k-point) to 57 s (260 atoms, 4 k-points) on 16 vCPUs (Intel Xeon), summing to 21 min.", "r²SCAN DFPT permittivity and Born charges with their ground state (52 atoms, 20 k-points, further k-points of its own for the field's response): 22 s on 16 vCPUs (Intel Xeon).", "phono3py, harmonic phonons, after a fit of force constants to given forces (52 atoms, 75 q-points): 20 min on 16 vCPUs (AMD EPYC).", "phono3py, phonon Boltzmann transport by relaxation times with three-phonon scattering, after a fit of force constants to given forces (52 atoms, 75 q-points): 22 min on 16 vCPUs (AMD EPYC).", "Together these used 17 vCPU-hours."]}}